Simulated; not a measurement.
{"formula": "ZnMoF6", "space_group": "P-31c", "property": "Bader charges", "method": {"name": "r²SCAN+U (U = 2.7 eV on Mo), with Bader's analysis of the density", "program": "our DFT code", "known_error": "In our tests on over 100 crystals, our DFT code's and VASP's mean charges of an element differed by 0.01 e in the median, and by about 0.3 e at most, in perchlorates, where our DFT code's match a calculation with all the electrons."}, "notes": ["A Bader charge is not an oxidation state: in a salt it's usually smaller, and in an alloy it also counts how the atoms share the space.", "Our own script averages the atoms' charges, and gives any maximum of the density on a bond between two like atoms of a non-metal or metalloid to those atoms.", "The remaining notes are on the crystal's structure and ground state.", "The gap in r²SCAN+U may be too narrow, but a U on Mo or W can also open a gap in a crystal that is really a metal.", "r²SCAN+U can choose the wrong magnetic order, or give one to a crystal that really has none."], "caution": "The crystal's structure or ground state is in some doubt; see the notes after the results.", "values": {"mean_charges_e": {"Zn": 1.57, "Mo": 2.66, "F": -0.71}, "mean_basin_volumes_Å3": {"Zn": 8.5, "Mo": 10.4, "F": 13.9}}, "structure": {"cell": {"a": 4.979, "c": 9.565}, "sites": [["Zn", "2c", "1/3", "2/3", 0.25], ["Mo", "2b", 0, 0, 0], ["F", "12i", 0.0235, 0.3269, 0.1237]], "relaxed_in": "r²SCAN+U (U = 2.7 eV on Mo)", "starting_structure": "a calculated one from the Alexandria database"}, "ground_state": {"method": "r²SCAN+U", "program": "our DFT code", "energy_above_hull_meV_per_atom": 6, "magnetic_order": "antiferromagnetic", "kind_of_order_is_decided_in_this_method": false}, "notes_on_the_results": {"notes": ["The remaining notes are on the crystal's structure and ground state.", "The crystal lies 6 meV per atom above another structure of this formula, one from the Materials Project in space group R-3.", "The magnetic order is undecided, since the lowest states are too close to rank with confidence.", "The gap depends on the order: in r²SCAN+U and on the same k-points, another state, with a net moment of 2.0 μB per formula unit, has a gap that is 0.06 eV narrower."]}, "run_times": {"this_property": ["Our DFT code, r²SCAN+U single point with Bader charges (32 atoms, 128 k-points, spin-polarised): 28 s on 16 vCPUs (AMD EPYC)."]}}